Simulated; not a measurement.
{"formula": "Sn2O(SO4)", "space_group": "P-42_1c", "property": "point defect", "of": {"defect": "interstitial Cu"}, "method": {"name": "r²SCAN supercell at one k-point, searched from several starting structures in PBEsol, relaxed in VASP, given its energies by single points in our DFT code, corrected for its size, and set against HSE06's band edges", "program": "VASP 6.6.1 for the supercells' structures, with our DFT code for their energies, our DFT code for the band edges and the permittivity, and pydefect 0.10.1 for the correction", "known_error": "Twenty-nine levels of Ti to Cu, nearly all in tetrahedral semiconductors, were 0.2 eV from measured ones on average, but both in gaps of over 3.5 eV were 0.8 too high; formation energies were 0.5 eV off for Schottky and Frenkel pairs, nearly all in halides, and a like calculation of neutral oxygen vacancies was 0.8 eV off. All those tests but the oxygen vacancies' had VASP's energies for the supercells, and not our DFT code's. The cells weren't relaxed again in our DFT code, which would usually change the energies only slightly. A capture's relaxation and emission peak are more sensitive to that."}, "notes": ["Charges from +3 to −3 were calculated, in a supercell of 128 atoms whose images lie 14.2 Å apart. There, at one mean-value k-point, away from Γ, VASP relaxed 24 defect structures with PBEsol, and then, with r²SCAN, the best at each charge that the defect held. A relaxation stops, often at its first step in the second functional, once it is predicted to gain under 4 meV more in the first or 8 meV in the second, and that gain is counted. One that runs out of steps may have up to 50 meV left. The size correction (after Kumagai and Oba) uses a static permittivity of 15.7 to 17.3 by axis.", "The remaining notes are on the crystal's structure and ground state.", "The gap in r²SCAN is typically 20 to 30% too narrow, by our tests."], "caution": "Some of these results are doubtful; see the notes after them.", "structure": {"cell": {"a": 10.979, "c": 8.974}, "sites": [["Sn", "8e", 0.005, 0.1618, 0.1337], ["Sn", "8e", 0.0154, 0.2896, 0.757], ["S", "8e", 0.2072, 0.7925, 0.5078], ["O", "8e", 0.0169, 0.1266, 0.8881], ["O", "8e", 0.102, 0.8322, 0.5989], ["O", "8e", 0.1521, 0.321, 0.438], ["O", "8e", 0.1583, 0.7151, 0.0055], ["O", "8e", 0.1653, 0.1871, 0.65]], "relaxed_in": "r²SCAN", "starting_structure": "a calculated one from the Materials Project"}, "values": {"host_band_gap_eV": 4.59, "stable_charges": [2, 1, -1], "further_charges_may_be_stable": true, "transition_levels": [{"charges": "+2/+1", "above_valence_band_eV": 1.11, "below_conduction_band_eV": 3.48}, {"charges": "+1/-1", "above_valence_band_eV": 3.01, "below_conduction_band_eV": 1.58}], "formation_energy_with_fermi_level_at_valence_band_top_eV": {"+2": -1.37, "+1": -0.27, "0": 3.08, "-1": 5.76}, "formation_energy_with_fermi_level_in_mid_gap_eV": 2.03, "growth_for_these_energies": {"favours_the_defect": "most", "chemical_potentials_from_elements_at_0_K_eV": {"Cu": -0.57}, "in_equilibrium_with": ["the phases into which the crystal would decompose, in its place", "elemental S", "solid CuS from the Materials Project"]}, "unpaired_electrons": {"+2": 1, "+1": 0, "-1": 0}, "capture_of_a_carrier": {"charge_before": -1, "captures": "hole", "zero_phonon_line_eV": 2.68, "relaxation_energy_eV": 0.86, "mean_phonon_energy_meV": 44, "huang_rhys_factor": null, "classical_barrier_to_nonradiative_capture_eV": 0.95, "emission_peak_if_radiative_eV": 1.82, "emission_width_at_300_K_eV": 0.55}}, "ground_state": {"method": "r²SCAN", "program": "our DFT code", "energy_above_hull_meV_per_atom": 164, "magnetic_order": "none"}, "notes_on_the_results": {"notes": ["Aligned by the mean electrostatic potential, HSE06's valence-band top lies 0.38 eV below r²SCAN's, and its conduction-band bottom 0.27 eV above r²SCAN's, whose gap is 3.94 eV with the supercell's settings. These values leave out spin–orbit coupling, which narrows the ground state's gap by 0.02 eV. Unless it is said below, a deep level stays put while those edges move, so its depth changes by that edge's shift.", "The formation energies and levels are from single points in our DFT code with r²SCAN, at the same k-point, on the structures that VASP relaxed: the perfect cell's and the defect's at charges of +3, +2, +1, 0, −1, −2 and −3. The elements' energies are our DFT code's too, as the chemical potentials are. The structures, the spins, the orbitals that decide which states count and the relaxation that follows a capture are VASP's. So are r²SCAN's own gap and band edges above, and the energy by which the perfect crystal traps a carrier, which therefore compares only roughly with the energies here.", "The level (+1/−1) takes more than one electron at once (negative U), and there the charge 0 lies 0.33 eV higher.", "At a charge of +1, it has 2 O at 1.95 Å. At a charge of +2, with one unpaired electron and 67% of the atoms' spin on one Cu, it has 4 O at 1.96 Å. At a charge of +3, with two unpaired electrons and 58% of the atoms' spin on one Cu and one Sn, it has 4 O at 1.96 Å. At a charge of −1, it has 4 Sn at 2.61 to 2.79 Å and 1 O at 2.87 Å, and one Sn atom has moved 1.0 Å towards it. At a charge of −3, it has 4 O at 2.59 Å and 4 Sn at 2.80 Å, and 4 Sn atoms have moved 1.0 Å towards it.", "These energies put the crystal 164 meV per atom above its competing phases of other formulas, so it is taken as level with them, which narrows the chemical potentials' range or fixes them. From its element at 0 K, whatever else that would form, it costs 0.57 eV less.", "At a charge of −1 the defect can capture a hole from the valence-band top, which frees 2.68 eV. The atoms then move, by 11.0 amu^½ Å in mass-weighted distance, and give 0.86 eV to phonons, so the emission peaks at 1.82 eV. Of that relaxation, 0.33 eV is the correction for the cell's size, mostly for the ions' polarisation beyond it. The motion and its forces are only those within the cell. By the forces that set off that motion, the phonons' mean energy is 44 meV, and so the Huang–Rhys factor is 20. That makes the band 0.46 eV wide at half its height in the cold, and 0.55 eV at 300 K. The two states' parabolas cross 0.95 eV up, which is the classical barrier to capture without light. Any error in HSE06's gap passes into these energies. This capture is at the level (0/−1), 2.68 eV above the valence-band top and 1.91 eV below the conduction-band bottom. That isn't among the levels above, since the state at a charge of 0 misses being stable by 0.33 eV where it comes nearest. In that state, with one unpaired electron and 57% of the atoms' spin on one Cu and two Sn, it has 3 Sn at 2.62 to 2.72 Å and 2 O at 2.75 to 3.15 Å. Stiff modes rule the phonons' mean energy, and far softer ones the atoms' motion, so that Huang–Rhys factor can't be trusted. This isn't the light of a transition within Cu's own d or f shells, which wasn't calculated. The hole is taken from its band's edge, though by this method it first traps itself in this crystal, by 1.01 eV, which would lower the zero-phonon line by as much. In our tests in GaN, this method's emission peaks were 0.15 to 0.9 eV too low.", "Where Cu has a partly filled d or f shell, its levels are less sure, since r²SCAN misplaces such a shell. At charges of −1, −2 and −3, besides the usual starting structures, three of the structures began with this Cu in the void that it takes at a charge of +1, and two in other voids that were used for the positive charges. In r²SCAN the best structure at −3 came from such a starting structure. Each new best structure was then relaxed at the charges beside its own too, and gave nothing clearly lower there. At −3, r²SCAN relaxed more than one structure, and the first was kept unless another lay over 0.05 eV lower, both with and without the size correction.", "At a charge of +3, but for the move of the valence-band top to HSE06's, holes are bound hardly more deeply than in the perfect crystal, if at all, and may lie on the host. So that charge isn't counted. A charge more negative than −1 would be unusual for this defect, and isn't counted. Its last electrons may be trapped on the host's atoms beside it. Whether a charge more positive than +2 is stable isn't known, since that turns on an energy that this method can't give. Whether a charge more negative than −1 is stable isn't known, since that turns on an energy that this method can't give.", "These numbers aren't settled, and are only for information. With the Fermi level at the valence-band top, the formation energy came out at −1.66 eV at a charge of +3, 9.61 eV at −2 and 12.68 eV at −3. Counted from the valence-band top, the runs put the level (+3/+2) at 0.29 eV and the level (−1/−3) at 3.46 eV.", "O₂ is taken as no richer than at 1000 K and 1 bar, and all else is at 0 K. With the Fermi level less than 0.69 eV above the valence-band top its energy is below zero, so it would form until it had pushed the Fermi level back. No growth is in equilibrium with so unstable a crystal. Its own atoms' chemical potentials are on average 0.16 eV higher than those that are used, and one element's may be many times that, which would shift the formation energies, but not the levels.", "By this method, the last hole at a charge of +2 is bound hardly more deeply, if at all, than one that traps itself in the perfect crystal, which gains 1.01 eV with its self-interaction avoided. So it may belong or pass to the host, and that charge may not be stable. Each charge's spin was chosen at a k-point that splits degenerate levels, and in PBEsol unless another came close there, so a higher one may be the true one. Only its likeliest places were calculated, so a lower one may have been missed. Only the nearest neighbours are listed, so longer bonds may be left out. HSE06 often makes so wide a gap too narrow, by a few tenths of an eV or, in the widest, by over 2 eV, so levels may lie further from one edge or both than is given, and one just inside the true gap may be missed. The edges' error also passes into the formation energies of charged states, and of those with a shallow or localised carrier.", "The remaining notes are on the crystal's structure and ground state.", "Learned potentials relaxed some other structures of this formula and put them higher, and DFT didn't calculate them, so one may still be lower."]}, "run_times": {"this_property": ["Our DFT code, r²SCAN single point, 2 runs (64 atoms): 30 s (3×3×3 k-mesh) and 2.2 min (54 k-points) on 4 vCPUs (Intel Xeon).", "Our DFT code, HSE06 single point (64 atoms, 4 k-points): 5.3 min on 32 vCPUs (Intel Xeon).", "Our DFT code, r²SCAN single point with band energies (64 atoms, 16 k-points, bands at 4 k-points): 25 s on 16 vCPUs (Intel Xeon).", "Our DFT code, r²SCAN DFPT Γ-point phonons, permittivity and Born charges with their ground state (64 atoms, 3×3×3 k-mesh, further k-points of its own for the field's response): 9.2 min on 16 vCPUs (AMD EPYC).", "pydefect, finite-size charge corrections, 30 runs: 2 to 3 s each on 4 vCPUs, summing to 73 s.", "Our DFT code, r²SCAN single point, 8 runs (1 k-point): from 58 s (128 atoms) to 6.8 min (129 atoms, spin-polarised, charged cell) on 4 vCPUs (Intel Xeon), summing to 29 min.", "Its runs, timed or not, include those on the perfect crystal, and any on an element, but not those behind its hull of competing phases."]}}